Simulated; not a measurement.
{"formula": "NaCa2SbO", "space_group": "P4/mmm", "property": "electric field gradients and quadrupole couplings", "method": {"name": "r²SCAN", "program": "dft", "known_error": "In our tests on 74 crystals, 83 quadrupole couplings of various elements lay typically 10% from the measured ones, and within 25% four times in five, though small ones can be far off."}, "notes": ["The gradients are for atoms at rest. Vzz is the tensor's principal value of largest size. A coupling is the size of eQVzz/h, for the isotope's tabulated quadrupole moment Q (Stone, IAEA, INDC(NDS)-0833, 2021).", "Spin–orbit coupling is left out, which can move the gradients at and beside Sb. In our tests it moved some heavy elements' by next to nothing, and Bi's in Bi₂Se₃ by over half.", "The remaining notes are on the crystal's structure and ground state.", "With spin–orbit coupling a gap in r²SCAN is usually too narrow, so it needn't be nearer the real one than the gap without."], "caution": "The crystal's structure or ground state is in some doubt; see the notes after the results.", "structure": {"cell": {"a": 4.77, "c": 4.652}, "sites": [["Na", "1a", 0, 0, 0], ["Ca", "2e", 0, 0.5, 0.5], ["Sb", "1c", 0.5, 0.5, 0], ["O", "1b", 0, 0, 0.5]], "relaxed_in": "r²SCAN", "starting_structure": "a calculated one from the Alexandria database"}, "values": {"sites": {"Na": {"Vzz_1e21_V_per_m2": -2.18, "asymmetry": 0.0, "isotope": "23Na", "quadrupole_coupling_size_MHz": 5.49, "highest_NQR_line_MHz": 2.75}, "Ca": {"Vzz_1e21_V_per_m2": -5.12, "asymmetry": 0.05, "isotope": "43Ca", "quadrupole_coupling_size_MHz": 5.05, "highest_NQR_line_MHz": 1.08}, "Sb": {"Vzz_1e21_V_per_m2": 3.83, "asymmetry": 0.0, "Vzz_axis": "along c", "isotope": "121Sb", "quadrupole_coupling_size_MHz": 50.2, "highest_NQR_line_MHz": 15.1}, "O": {"Vzz_1e21_V_per_m2": 0.03, "asymmetry": 0.0, "isotope": "17O", "quadrupole_coupling_size_MHz": 0.019, "highest_NQR_line_MHz": 0.006}}}, "ground_state": {"method": "r²SCAN", "program": "dft", "energy_above_hull_meV_per_atom": 36, "magnetic_order": "none"}, "notes_on_the_results": {"notes": ["By Löwdin's projections, Sb's p orbital along the axis of Vzz holds 1.41 electrons, and the two across it 1.48 each on average. These counts move charge from anions to cations, so they compare only between sites with like neighbours, and to about 0.03 electron. In our tests an imbalance of under 0.2 electron followed the gradient poorly.", "The remaining notes are on the crystal's structure and ground state.", "Without spin–orbit coupling, a narrow gap in r²SCAN of a compound of Sb, Te, Hg or Tl can be too wide as well as too narrow."]}, "run_times": {"this_property": ["r²SCAN single point with electric field gradients (5 atoms, 360 k-points): 9 s on 4 vCPUs (Intel Xeon).", "r²SCAN single point (5 atoms, 360 k-points): 10 s on 4 vCPUs (Intel Xeon).", "Together these used 76 vCPU-seconds."]}}